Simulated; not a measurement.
{"formula": "Sr2CoRuO6", "space_group": "C2/m", "property": "band gap and magnetic moments under pressure", "method": {"name": "r²SCAN+U (U = 2.3 eV on Co), from cells of slightly less and more volume with the shape and atoms relaxed, at 0 K", "program": "dft", "known_error": "In our tests of r²SCAN on nine mostly stiff crystals without moments, the gap's dE/d ln V was on average 1.0 eV from the measured one and its dE/dP 7 meV per GPa, though a soft crystal's error per GPa can be many times that, and those tests say nothing of a magnet's slopes."}, "notes": ["The remaining notes are on the crystal's structure and ground state.", "r²SCAN+U can choose the wrong magnetic order, or give one to a crystal that really has none."], "caution": "Some of these results are doubtful; see the notes after them.", "structure": {"cell": {"a": 7.563, "b": 8.01, "c": 5.456, "beta": 133.59}, "sites": [["Sr", "4g", 0, 0.2493, 0], ["Co", "2c", 0, 0, 0.5], ["Ru", "2d", 0, 0.5, 0.5], ["O", "4h", 0, 0.2575, 0.5], ["O", "4i", 0.2135, 0, 0.4365], ["O", "4i", 0.2884, 0, 0.0131]], "relaxed_in": "r²SCAN+U (U = 2.3 eV on Co)", "starting_structure": "a calculated one from the Alexandria database"}, "values": {"gap_slope_with_pressure_meV_per_GPa": -0.8, "gap_slope_with_log_volume_eV": 0.13, "least_direct_gap_slope_with_log_volume_eV": 0.1, "log_moment_slope_with_log_volume": 0.23, "hydrostatic_bulk_modulus_GPa": 162}, "ground_state": {"method": "r²SCAN+U", "program": "dft", "energy_above_hull_meV_per_atom": 0, "band_gap_eV": 0.68, "magnetic_order": "antiferromagnetic", "kind_of_order_is_decided_in_this_method": false}, "notes_on_the_results": {"notes": ["With 2% less and more volume (steps of 0.02 in ln V), and the shape and atoms relaxed, in the same magnetic order, the pressure changes by +3.42 and −3.07 GPa, which is a bulk modulus of 162 GPa. Each 1% of volume changes a by 0.24%, b by 0.36% and c by 0.31%, and the angles too.", "The r²SCAN+U gap changes by −5 meV when squeezed and by +1 meV when stretched, so dE/d ln V is 0.13 eV and dE/dP is −0.8 meV per GPa. The two sides differ, so that slope is rough.", "The least direct gap changes by −4 meV when squeezed and by 0 meV when stretched, so its dE/d ln V is 0.10 eV and its dE/dP is −0.6 meV per GPa. The two sides differ, so that slope is rough.", "The integral of the spin density's size, which is 0.64 μB per atom, changes by −0.45% when squeezed and by +0.48% when stretched, so d ln m/d ln V is 0.23.", "A slope of under 1 eV in the volume is within the method's error, so even its sign is unsure.", "The remaining notes are on the crystal's structure and ground state.", "The crystal's relaxation began in space group P2_1/c with 20 atoms in the primitive cell, and ended within 0.03 Å of the higher symmetry of space group C2/m.", "The crystal has moments on Ru, which has no U, and in our tests on such compounds the gap in r²SCAN+U was typically a third of HSE06's.", "The ground state leaves out spin–orbit coupling, which is strong on Ru, and can change or remove the moments, and with them the order and any gap."]}, "run_times": {"this_property": ["r²SCAN+U relaxation in a fixed cell, 11 runs (20 atoms, 150 k-points, spin-polarised): from 27 s (1 step) to 77 s (4 steps) on 16 vCPUs, summing to 11 min.", "r²SCAN+U single point with band energies, 3 runs (20 atoms, 150 k-points, spin-polarised): from 33 s (bands at 67 k-points) to 35 s (bands at 83 k-points) on 16 vCPUs, summing to 1.7 min.", "Together these used 3.5 vCPU-hours."]}}